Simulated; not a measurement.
{"formula": "RbAg(SeO4)2", "space_group": "C2/m", "property": "effective masses", "method": {"name": "r²SCAN without spin–orbit coupling or phonons, as the bare bands' conductivity masses, averaged over each edge's carriers at 300 K", "program": "The DFT code and BoltzTraP2 26.3.1"}, "notes": ["A carrier's mass is the harmonic mean over directions.", "The distance to the next band is the least at one k-point, among the states within 0.1 eV of the edge.", "Values are capped at 50 mₑ. A heavier mass is only rough, and the interpolation's noise can make it far too light.", "Coordinates of k are in the reciprocal axes of the conventional cell.", "The remaining notes are on the crystal's structure and ground state.", "In our tests on oxides and fluorides of Cu or Ag that is beyond divalent, the gap in r²SCAN was typically 45 to 65% narrower than HSE06's, which may itself be too wide."], "caution": "Some of these results are doubtful; see the notes after them.", "structure": {"cell": {"a": 10.591, "b": 5.315, "c": 7.467, "beta": 116.18}, "sites": [["Rb", "2a", 0, 0, 0], ["Ag", "2d", 0, 0.5, 0.5], ["Se", "4i", 0.1998, 0, 0.6551], ["O", "4i", 0.1771, 0, 0.4271], ["O", "4i", 0.3595, 0, 0.828], ["O", "8j", 0.1178, 0.2472, 0.7057]], "relaxed_in": "r²SCAN", "starting_structure": "a calculated one from the Alexandria database"}, "values": {"electron_mass_mₑ": 2.6, "electron_masses_by_direction_mₑ": {"along b": 0.89, "at 11° from a": "over 50", "at 11° from the normal to the ab plane": "over 50"}, "electron_density_of_states_mass_mₑ": 9.3, "effective_density_of_conduction_states_at_300_K_per_cm3": 7.1e+20, "conduction_bottom_at": "near k = (0.01, 0.5, −0.47)", "distance_to_the_next_conduction_band_eV": 4.19, "hole_mass_mₑ": 4.6, "hole_masses_by_direction_mₑ": {"along b": 1.6, "at 11° from the normal to the bc plane": 32, "at 11° from c": "over 50"}, "hole_density_of_states_mass_mₑ": 16, "effective_density_of_valence_states_at_300_K_per_cm3": 1.6e+21, "valence_top_at": "zone-boundary point k = (1, 0, −0.5)", "distance_to_the_next_valence_band_eV": 0.02}, "ground_state": {"method": "r²SCAN", "program": "dft", "energy_above_hull_meV_per_atom": 36, "magnetic_order": "none"}, "notes_on_the_results": {"notes": ["Electrons, whose edge lies at a point near k = (0.01, 0.5, −0.47): 0.89 mₑ along b, 74 at 11° from a and 150 at 11° from the normal to the ab plane, with a harmonic mean of 2.63. Their density-of-states mass, with all bands and valleys, is 9.30 mₑ. At the edge's own wavevector, the next band lies 4.83 eV higher. Among the states within 0.1 eV of the edge, that vertical distance falls to about 4.19 eV.", "Holes, whose edge lies at the zone-boundary point k = (1, 0, −0.5): 1.65 mₑ along b, 32.2 at 11° from the normal to the bc plane and 110 at 11° from c, with a harmonic mean of 4.64. Their density-of-states mass, with all bands and valleys, is 15.9 mₑ. At the edge's own wavevector, the next band lies 0.12 eV lower. Among the states within 0.1 eV of the edge, that vertical distance falls to about 0.02 eV.", "The gap of these bands, 1.08 eV, is well under HSE06's with spin–orbit coupling, 2.14, so their edges may be other states than the real ones, or have other shapes.", "A check of the slopes at some points suggests that the interpolation makes the holes about 8% too light."], "on_the_method": {"known_error": "We have no test on bands as narrow as its holes', whose masses depend strongly on the functional, and whose real carriers often hop as small polarons."}}, "run_times": {"this_property": ["r²SCAN single point with band energies, 5 runs (12 atoms, 60 k-points): from 8 s (bands at 85 k-points) to 22 s (bands at 267 k-points) on 16 vCPUs (Intel Xeon), summing to 75 s.", "r²SCAN single point with band energies (12 atoms, 60 k-points, bands at 2 k-points): 10 s on 4 vCPUs (Intel Xeon).", "BoltzTraP2, band interpolation and Boltzmann transport (12 atoms, 6 bands, 607 irreducible k-points): 7 s on 4 vCPUs (Intel Xeon).", "Together these used 21 vCPU-minutes."]}}